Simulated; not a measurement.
{"formula": "Zr3PdPt2ZnGa2", "space_group": "Amm2", "property": "electric field gradients and quadrupole couplings", "method": {"name": "r²SCAN", "program": "our DFT code", "known_error": "These runs use's own PAW data, which differ from the ground state's."}, "notes": ["The gradients are for atoms at rest. Vzz is the tensor's principal value of largest size. A coupling is the size of eQVzz/h, for the isotope's tabulated quadrupole moment Q (Stone, IAEA, INDC(NDS)-0833, 2021). A site's number counts its element's sites in the structure's order.", "Spin–orbit coupling is left out, which can move the gradients at and beside Pt. In our tests it moved some heavy elements' by next to nothing, and Bi's in Bi₂Se₃ by over half.", "We haven't compared a gradient at Pt with measurement, so the known error doesn't cover it."], "caution": "Some of these results are doubtful; see the notes after them.", "structure": {"cell": {"a": 3.453, "b": 12.543, "c": 7.242}, "sites": [["Zr", "2a", 0, 0, 0], ["Zr", "4d", 0, 0.1963, 0.3953], ["Pd", "2a", 0, 0, 0.6013], ["Pt", "4e", 0.5, 0.1677, 0.0956], ["Zn", "2b", 0.5, 0, 0.3283], ["Ga", "4e", 0.5, 0.133, 0.7293]], "relaxed_in": "r²SCAN", "starting_structure": "a calculated one from the Open Quantum Materials Database"}, "values": {"sites": {"Zr1": {"Vzz_1e21_V_per_m2": 3.91, "asymmetry": 0.45, "isotope": "91Zr", "quadrupole_coupling_size_MHz": 16.6, "highest_NQR_line_MHz": 4.82}, "Zr2": {"Vzz_1e21_V_per_m2": 4.39, "asymmetry": 0.64, "isotope": "91Zr", "quadrupole_coupling_size_MHz": 18.7, "highest_NQR_line_MHz": 5.25}, "Pd": {"Vzz_1e21_V_per_m2": 7.69, "asymmetry": 0.29, "isotope": "105Pd", "quadrupole_coupling_size_MHz": 123, "highest_NQR_line_MHz": 36.2}, "Pt": {"Vzz_1e21_V_per_m2": 38.4, "asymmetry": 0.16, "Vzz_axis": "along a"}, "Zn": {"Vzz_1e21_V_per_m2": 2.0, "asymmetry": 0.89, "isotope": "67Zn", "quadrupole_coupling_size_MHz": 5.9, "highest_NQR_line_MHz": 1.59}, "Ga": {"Vzz_1e21_V_per_m2": 3.17, "asymmetry": 0.7, "isotope": "69Ga", "quadrupole_coupling_size_MHz": 13.1, "highest_NQR_line_MHz": 7.08}}}, "ground_state": {"method": "r²SCAN", "program": "our DFT code", "energy_above_hull_meV_per_atom": 0, "magnetic_order": "none"}, "notes_on_the_results": {"notes": ["By Löwdin's projections in our DFT code, Pt's d orbitals hold 8.89 electrons, and dxy + dx²−y² − (dxz + dyz)/2 − dz² is −0.02, with z along the axis of Vzz. These counts move charge from anions to cations, so they compare only between sites with like neighbours, and to about 0.03 electron. A positive imbalance makes Vzz more positive, but uneven p orbitals, which aren't counted, often outweigh it.", "The gradient at Pd and Pt is what is left of large parts that cancel. In our repeats of gradients over 0.3 × 10²¹ V/m² that passed our other checks, our DFT code's and VASP's sizes differed by over a quarter at 3 of 36 sites of Pd.", "At Zr1, Zr2, Pd, Zn and Ga, a coarser mesh of k-points may change the gradient by up to a quarter, or by 0.04 × 10²¹ V/m² where it is small.", "Where the asymmetry is near 1, Vzz's sign and axis say little."]}, "run_times": {"this_property": ["Our DFT code, r²SCAN single point with electric field gradients (9 atoms, 2,496 k-points): 2.7 min on 4 vCPUs (Intel Xeon).", "Our DFT code, r²SCAN single point with electric field gradients on a coarser k-mesh as a check (9 atoms, 1,248 k-points): 2.7 min on 4 vCPUs (Intel Xeon).", "Our DFT code, r²SCAN single point (9 atoms, 576 k-points): 43 s on 4 vCPUs (AMD EPYC).", "Together these used 24 vCPU-minutes."]}}